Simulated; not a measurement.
{"formula": "NiW3(PO4)6", "space_group": "P1", "property": "dielectric response", "method": {"name": "r²SCAN+U (U = 2.4 eV on Ni and 3 eV on W) finite displacements for the vibrations and the Born charges, by forces and Berry phases, and HSE06 perturbation theory for the electronic permittivity, at 0 K, in its magnetic order", "program": "dft", "known_error": "In our tests of this method on magnetic insulators in which HSE06 gave a value, most of them with a U, the electronic permittivity was typically 5% from the measured one (12 crystals, whose mean errors reached 10%), and the static one typically 7% (15, many measured at room temperature, whose mean errors reached 21%), but no tested crystal had a moment on a 4d or 5d metal."}, "notes": ["Perturbation theory here doesn't take r²SCAN with spin, so the electronic permittivity is HSE06's, on the same structure.", "The indices and the reflectance, at normal incidence, hold well below the gap and above the vibrations, and the polarisability is by Clausius and Mossotti's relation. A single permittivity is a mean over directions, and the single index and the reflectance follow from the mean electronic permittivity. The principal indices are listed lowest first, and the birefringence is their spread.", "Tensors have x along a and y in the plane of a and b, and a Born tensor is that of the atom at its site's listed position, with a row for each direction of the field. An element's sites are numbered in the structure's order.", "The listed frequencies are harmonic, at Γ and transverse, with each degenerate set given once. Stability away from Γ wasn't calculated.", "The static permittivity is for a cell that keeps its shape, so it leaves out any part from a piezoelectric strain.", "The values leave out spin–orbit coupling.", "The remaining notes are on the crystal's structure and ground state.", "The gap in r²SCAN+U may be too narrow, but a U on Mo or W can also open a gap in a crystal that is really a metal.", "The magnetic orders were compared without spin–orbit coupling, which is strong on W, and can change which is lowest.", "r²SCAN+U can choose the wrong magnetic order, or give one to a crystal that really has none.", "With a U, an order of the d orbitals can distort a crystal far more than it really does."], "caution": "Some of these results are doubtful; see the notes after them.", "structure": {"cell": {"a": 8.525, "b": 8.54, "c": 8.804, "alpha": 90.23, "beta": 118.53, "gamma": 119.93}, "sites": [["Ni", "1a", 0, 0, 0], ["W", "1a", 0.0025, 0.5053, 0.4963], ["W", "1a", 0.4221, 0.7126, 0.1411], ["W", "1a", 0.4276, 0.2123, 0.6481], ["P", "1a", 0.2086, 0.3844, 0.3141], ["P", "1a", 0.2123, 0.3237, 0.8211], ["P", "1a", 0.4906, 0.1113, 0.311], ["P", "1a", 0.4957, 0.8892, 0.8198], ["P", "1a", 0.9284, 0.8236, 0.3158], ["P", "1a", 0.9356, 0.6071, 0.8288], ["O", "1a", 0.0416, 0.2105, 0.1546], ["O", "1a", 0.0464, 0.1642, 0.8378], ["O", "1a", 0.0938, 0.4595, 0.3538], ["O", "1a", 0.1016, 0.5891, 0.9924], ["O", "1a", 0.1198, 0.3749, 0.6494], ["O", "1a", 0.1376, 0.989, 0.5017], ["O", "1a", 0.2818, 0.7511, 0.6348], ["O", "1a", 0.326, 0.1236, 0.1552], ["O", "1a", 0.3353, 0.3474, 0.4927], ["O", "1a", 0.3651, 0.281, 0.8062], ["O", "1a", 0.3735, 0.5112, 0.9881], ["O", "1a", 0.3869, 0.5544, 0.3025], ["O", "1a", 0.4496, 0.8606, 0.9699], ["O", "1a", 0.4559, 0.9115, 0.2783], ["O", "1a", 0.492, 0.1414, 0.488], ["O", "1a", 0.5277, 0.0861, 0.8005], ["O", "1a", 0.6751, 0.8813, 0.8463], ["O", "1a", 0.7102, 0.4386, 0.7875], ["O", "1a", 0.7192, 0.2543, 0.3582], ["O", "1a", 0.7412, 0.8335, 0.2858], ["O", "1a", 0.8787, 0.6311, 0.3488], ["O", "1a", 0.9277, 0.5435, 0.6581], ["O", "1a", 0.9626, 0.7913, 0.8459], ["O", "1a", 0.969, 0.8418, 0.1692]], "relaxed_in": "r²SCAN+U (U = 2.4 eV on Ni and 3 eV on W)", "starting_structure": "a calculated one from the Materials Project"}, "values": {"static_permittivity": 10.1, "electronic_permittivity": 3.48, "ionic_permittivity": 6.66, "refractive_index": 1.86, "principal_refractive_indices": [1.836, 1.856, 1.902], "birefringence": 0.066, "reflectance_below_the_gap": 0.091, "electronic_polarisability_Å3_per_formula_unit": 50.0, "static_permittivity_tensor": [[10.6, -0.4, -1.17], [-0.4, 10.3, 0.59], [-1.17, 0.59, 9.52]], "electronic_permittivity_tensor": [[3.43, 0, -0.03], [0, 3.6, 0.05], [-0.03, 0.05, 3.4]], "born_charges_e": [{"site": "Ni", "mean": 2.49, "tensor": [[2.5, 0.08, -0.01], [-0.18, 2.5, -0.08], [0, 0.05, 2.47]]}, {"site": "W1", "mean": 6.45, "tensor": [[6.95, 0.29, -0.72], [-0.17, 6.43, 0.15], [-0.33, -0.01, 5.97]]}, {"site": "W2", "mean": 6.8, "tensor": [[6.55, 0.1, -0.33], [-0.86, 6.67, 0.35], [-0.46, 0.35, 7.17]]}, {"site": "W3", "mean": 7.78, "tensor": [[8.04, 0.5, -0.11], [-0.42, 8.05, -0.11], [-0.01, 0.14, 7.25]]}, {"site": "P1", "mean": 4.63, "tensor": [[4.95, -0.71, 0.1], [-0.1, 5.01, -1.16], [-1.49, -1.24, 3.93]]}, {"site": "P2", "mean": 4.45, "tensor": [[4.86, -1.48, -0.45], [-0.75, 4.11, 0.17], [-1.65, 0.36, 4.37]]}, {"site": "P3", "mean": 4.67, "tensor": [[5.13, -0.5, -1.1], [0.45, 4.69, 0.79], [-0.54, 1.76, 4.2]]}, {"site": "P4", "mean": 4.28, "tensor": [[3.43, -0.3, 0.36], [0.58, 5.21, -0.12], [0.32, -1.49, 4.19]]}, {"site": "P5", "mean": 4.5, "tensor": [[4.64, -0.27, 1.07], [0.58, 4.95, 0.77], [1.59, -0.66, 3.9]]}, {"site": "P6", "mean": 4.57, "tensor": [[5.21, 0.47, 0.06], [1.53, 3.89, 0.38], [0.67, 0.91, 4.59]]}, {"site": "O1", "mean": -1.59, "tensor": [[-1.3, 0.32, 0.23], [0.16, -1.7, -0.31], [0.3, -0.37, -1.75]]}, {"site": "O2", "mean": -1.55, "tensor": [[-1.36, -0.17, 0.18], [-0.39, -2.04, 0.31], [0.46, 0.4, -1.27]]}, {"site": "O3", "mean": -2.45, "tensor": [[-4.22, 0.35, 1.51], [0.81, -1.35, -0.19], [1.89, -0.03, -1.79]]}, {"site": "O4", "mean": -2.08, "tensor": [[-2.56, -0.01, -1.45], [-0.45, -1.01, -0.43], [-1.59, 0.03, -2.68]]}, {"site": "O5", "mean": -2.0, "tensor": [[-1.72, 1.21, -1.0], [0.8, -2.03, 1.23], [-0.31, 1.05, -2.26]]}, {"site": "O6", "mean": -2.26, "tensor": [[-1.6, -0.98, -1.08], [-1.11, -2.76, -1.83], [-0.95, -1.26, -2.43]]}, {"site": "O7", "mean": -1.92, "tensor": [[-1.22, -0.49, -0.62], [-0.79, -2.36, -1.74], [-0.65, -0.81, -2.19]]}, {"site": "O8", "mean": -1.57, "tensor": [[-1.74, 0.2, -0.33], [0.04, -1.26, 0.02], [-0.37, -0.08, -1.73]]}, {"site": "O9", "mean": -2.37, "tensor": [[-1.67, 1.2, -1.23], [1.06, -2.91, 2.11], [-0.64, 1.5, -2.53]]}, {"site": "O10", "mean": -2.47, "tensor": [[-4.41, 0.48, 1.66], [1.03, -1.09, -0.45], [1.89, -0.2, -1.91]]}, {"site": "O11", "mean": -2.33, "tensor": [[-1.81, 1.16, 1.17], [0.93, -2.33, -1.45], [1.09, -1.54, -2.85]]}, {"site": "O12", "mean": -2.27, "tensor": [[-1.44, -0.9, 0.41], [-1.01, -3.61, 1.16], [0.95, 1.91, -1.75]]}, {"site": "O13", "mean": -2.09, "tensor": [[-1.23, -0.42, 0.51], [-0.85, -2.45, 1.49], [0.97, 1.52, -2.59]]}, {"site": "O14", "mean": -2.58, "tensor": [[-2.44, 1.69, 1.07], [1.69, -3.21, -1.16], [1.42, -1.87, -2.08]]}, {"site": "O15", "mean": -2.32, "tensor": [[-3.31, -0.03, 2.23], [-0.14, -1.01, -0.01], [1.73, -0.11, -2.64]]}, {"site": "O16", "mean": -2.38, "tensor": [[-1.35, 0.82, -0.48], [1.39, -3.95, 1.59], [-0.81, 1.59, -1.83]]}, {"site": "O17", "mean": -1.57, "tensor": [[-2.21, 0, -0.45], [-0.24, -1.23, -0.05], [-0.69, 0.14, -1.27]]}, {"site": "O18", "mean": -2.58, "tensor": [[-2.64, -2.18, -1.18], [-1.73, -3.29, -1.31], [-1.03, -1.55, -1.83]]}, {"site": "O19", "mean": -2.24, "tensor": [[-2.2, -1.27, -0.62], [-1.55, -2.88, -1.37], [-0.83, -1.52, -1.65]]}, {"site": "O20", "mean": -2.31, "tensor": [[-4.08, -0.3, -1.36], [-0.4, -1.1, -0.36], [-2.01, -0.27, -1.74]]}, {"site": "O21", "mean": -2.21, "tensor": [[-1.52, 0.94, -0.43], [0.94, -3.52, 1.07], [-0.88, 1.51, -1.57]]}, {"site": "O22", "mean": -2.3, "tensor": [[-3.19, -0.19, 2.02], [-0.77, -1.05, 0.51], [1.47, -0.07, -2.65]]}, {"site": "O23", "mean": -1.58, "tensor": [[-1.61, 0.57, 0.21], [0.29, -1.82, -0.31], [0.23, -0.64, -1.3]]}, {"site": "O24", "mean": -1.59, "tensor": [[-1.43, -0.17, 0.15], [-0.37, -1.57, 0.34], [0.25, 0.48, -1.77]]}], "infrared_active_frequencies_cm-1": [56, 70, 108, 109, 112, 119, 124, 127, 131, 134, 140, 142, 144, 150, 162, 166, 171, 177, 187, 202, 205, 207, 220, 224, 228, 232, 238, 247, 251, 260, 269, 276, 282, 288, 297, 307, 312, 320, 325, 333, 340, 344, 361, 365, 368, 379, 385, 398, 408, 415, 417, 423, 429, 437, 442, 447, 453, 524, 529, 537, 548, 552, 555, 562, 568, 580, 584, 593, 599, 621, 629, 632, 647, 654, 662, 825, 832, 850, 877, 884, 915, 933, 941, 962, 995, 1040, 1046, 1064, 1072, 1099, 1101, 1146, 1188, 1224, 1239, 1251, 1259, 1264, 1321], "permittivity_that_each_adds": [0.01, 0.03, 0.04, 0.08, 0.09, 0.01, 0.07, 0.01, 0.01, 0.03, 0.02, 0.02, 0.04, 0.04, 0.12, 0.08, 0.02, 0.03, 0.06, 0.14, 0.1, 0.09, 0.11, 0.06, 0.06, 0.02, 0.11, 0.03, 0.32, 0.17, 0.05, 0.27, 0.31, 0.12, 0.05, 0.29, 0.07, 0.29, 0.21, 0.26, 0.19, 0.5, 0.05, 0.05, 0.02, 0.07, 0.01, 0.02, 0.02, 0.02, 0.01, 0.01, 0.02, 0.01, 0.0, 0.0, 0.02, 0.02, 0.01, 0.01, 0.04, 0.03, 0.0, 0.01, 0.01, 0.0, 0.01, 0.0, 0.01, 0.02, 0.03, 0.03, 0.01, 0.01, 0.0, 0.25, 0.39, 0.14, 0.04, 0.05, 0.08, 0.12, 0.12, 0.06, 0.04, 0.02, 0.01, 0.01, 0.03, 0.01, 0.0, 0.0, 0.01, 0.01, 0.0, 0.02, 0.03, 0.03, 0.0], "other_optical_frequencies_cm-1": [], "highest_polar_longitudinal_frequency_cm-1": 1322}, "ground_state": {"method": "r²SCAN+U", "program": "dft", "energy_above_hull_meV_per_atom": 20, "magnetic_order": "ferrimagnetic", "kind_of_order_is_decided_in_this_method": false}, "notes_on_the_results": {"notes": ["Of the 6.66 that the ions add to the mean permittivity, 0.50 comes from the vibration at 344 cm⁻¹ (kinetic energy 86% O). The lowest vibration that adds 0.1 or more is at 162 cm⁻¹ (60% O, 18% W, 12% P and 10% Ni), and adds 0.12. The polar vibrations' mean frequency, weighted by what each adds and taken over inverse squares, is 265 cm⁻¹. That leaves out those under 109 cm⁻¹, which together add only 0.08.", "The lowest optical vibration's kinetic energy is 82% O and 12% W, and the highest one's 61% O and 39% P.", "Where the gap without exact exchange is narrow or closed, as it is here, HSE06's electronic permittivity can be far off.", "For comparison, the crystal was relaxed again and calculated wholly in PBEsol, with a U of 6.2 eV on Ni and 6.2 eV on W. Its volume there is 0.9% larger. Its gap on the k-mesh is then 1.75 eV. That gives a mean electronic permittivity of 3.64 and a static one of 10.2, with the lowest vibration at 56 cm⁻¹. That relaxation, and any run in PBEsol with phonons or Berry phases, count in this record's times, but not in its values.", "The remaining notes are on the crystal's structure and ground state.", "The crystal's relaxation began in space group R3 with 34 atoms in the primitive cell, and didn't keep that symmetry."]}, "run_times": {"this_property": ["r²SCAN+U finite-difference Γ-point phonons with their ground state (34 atoms, 60 k-points, spin-polarised): 5.2 h on 16 vCPUs (AMD EPYC).", "r²SCAN+U single point with Berry-phase polarisation, 205 runs (34 atoms, 5×5×5 k-mesh, spin-polarised): 64 s to 3.7 min each on 16 vCPUs, summing to 5.8 h.", "HSE06 single point (34 atoms, 3×3×3 k-mesh, spin-polarised): 19 min on 16 vCPUs (AMD EPYC).", "HSE06 DFPT permittivity and Born charges with their ground state (34 atoms, 3×3×3 k-mesh, further k-points of its own for the field's response, spin-polarised): 36 min on 32 vCPUs (Intel Xeon).", "PBEsol+U single point, 4 runs (spin-polarised): from 31 s (68 atoms, 12 k-points) to 2.4 min (68 atoms, 60 k-points) on 16 vCPUs (AMD EPYC), summing to 4.5 min.", "PBEsol+U search for the lowest filling of the orbitals (68 atoms, 4 k-points, spin-polarised, light settings): 3.2 min on 16 vCPUs (AMD EPYC).", "PBEsol+U relaxation (68 atoms, 12 k-points, spin-polarised, 11 steps): 93 s on 16 vCPUs (AMD EPYC).", "PBEsol+U single point with band energies, 2 runs (34 atoms, 108 k-points, spin-polarised): 75 s (bands at 46 k-points) and 2.3 min (bands at 121 k-points) on 16 vCPUs (AMD EPYC).", "PBEsol+U DFPT Γ-point phonons, permittivity and Born charges with their ground state (34 atoms, 48 k-points, further k-points of its own for the field's response, spin-polarised): 27 min on 16 vCPUs (AMD EPYC).", "Together these used 212 vCPU-hours."]}}